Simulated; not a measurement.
{"formula": "Ba3Fe2O5Te", "space_group": "P4/mmm", "property": "relaxed structure and formation energy", "method": {"name": "r²SCAN", "program": "dft", "known_error": "On oxides and halides in our tests, it missed measured formation enthalpies by 0.07 eV per atom and volumes by 1% on average. Its competing phases and elements may have used any of our builds. Put on one zero, their energies agreed within 0.13 meV per atom in nine of ten, but about one magnetic run in fifty ended in another state."}, "notes": ["A learned potential took the relaxation's first steps, and DFT finished it. No distortion of lower symmetry was looked for, except any that an order of spins or orbitals brings, so the crystal may be unstable against one.", "The values with spin–orbit coupling rest on a further run, with no atom moved and the spins started along c. All the others leave it out.", "The hull is built from a list of measured and predicted phases of these elements, in the same method. Most of those were relaxed by a learned potential and then loosely by DFT, which in a few left the potential's cell as it was.", "In our tests the cohesive energies of 22 transition metals missed by 0.4 eV per atom on average, and a compound carries its elements' errors in proportion.", "A label such as Ba1 counts that element's sites, in the structure's order.", "Our list of phases has no other structure of this formula, so none was compared.", "The relaxed crystal is itself among the listed phases, one from the Materials Project.", "Its gap is called direct or indirect in the zone of the magnetic cell, which is twice as large as the crystal's primitive cell and folds its bands.", "Its two gaps alone don't show whether spin–orbit coupling has inverted the bands.", "With spin–orbit coupling a gap in r²SCAN is usually too narrow, unless the bands are inverted, so it needn't be nearer the real one than the gap without.", "r²SCAN can choose the wrong magnetic order, or give one to a crystal that really has none."], "caution": "Some of these results are doubtful; see the notes after them.", "structure": {"cell": {"a": 4.048, "c": 12.009}, "sites": [["Ba", "1a", 0, 0, 0], ["Ba", "2g", 0, 0, 0.3276], ["Fe", "2h", 0.5, 0.5, 0.156], ["O", "1c", 0.5, 0.5, 0], ["O", "4i", 0, 0.5, 0.1792], ["Te", "1d", 0.5, 0.5, 0.5]], "relaxed_in": "r²SCAN", "before_relaxation": {"source": "a calculated one from the Materials Project", "space_group": "P4/mmm", "cell": {"a": 4.113, "c": 12.12}, "sites": [["Ba", "1a", 0, 0, 0], ["Ba", "2g", 0, 0, 0.3299], ["Fe", "2h", 0.5, 0.5, 0.1587], ["O", "1c", 0.5, 0.5, 0], ["O", "4i", 0, 0.5, 0.1814], ["Te", "1d", 0.5, 0.5, 0.5]]}}, "values": {"formation_energy_eV_per_atom": -2.271, "energy_above_hull_meV_per_atom": 34, "cohesive_energy_eV_per_atom": 5.17, "band_gap_eV": 0.52, "gap_is_direct": true, "least_direct_gap_eV": 0.52, "density_g_per_cm3": 6.17, "volume_Å3_per_atom": 17.89, "magnetic_order": "antiferromagnetic", "kind_of_order_is_decided_in_this_method": true, "net_moment_μB_per_formula_unit": 0.0, "formation_energy_with_spin_orbit_eV_per_atom": -2.27, "band_gap_with_spin_orbit_eV": 0.28, "dimensions_of_bonding": 3, "is_polar": false, "nearest_neighbours_Å": {"Fe–O": 1.87, "Ba–O": 2.7, "Ba–Te": 3.53}, "neighbours": {"Ba1": "12 O (4 at 2.86 and 8 at 2.95 Å) [BaO₁₂ cuboctahedron]", "Ba2": "4 O at 2.70 Å, 4 Fe at 3.53 Å and 4 Te at 3.53 Å [distorted BaO₄Te₄ square antiprism]", "Fe": "5 O (1 at 1.87 and 4 at 2.04 Å) [FeO₅ square pyramid]", "O1": "2 Fe at 1.87 Å (180° apart) and 4 Ba at 2.86 Å", "O2": "2 Fe at 2.04 Å (164° apart) and 4 Ba (2 at 2.70 and 2 at 2.95 Å)", "Te": "8 Ba at 3.53 Å"}, "shortest_distances_of_other_pairs_Å": {"Ba–Fe": 3.42, "Fe–Fe": 3.75, "Ba–Ba": 3.93}, "lowest_mixture_of_other_formulas": [{"formula": "Ba2Fe2O5", "space_group": "P2_1", "share_of_atoms": 0.818, "formation_energy_eV_per_atom": -2.346, "structure_is_from": "the Materials Project"}, {"formula": "BaTe", "space_group": "Fm-3m", "share_of_atoms": 0.182, "formation_energy_eV_per_atom": -2.121, "structure_is_from": "the Materials Project"}], "energy_above_that_mixture_meV_per_atom": 34}, "notes_on_the_results": {"notes": ["Through its 12 O, Ba1 shares faces with 6 Ba and 8 Fe, and corners with 12 Ba. Through its 4 O and 4 Te, Ba2 shares faces with 6 Ba, edges with 4 Ba and 4 Fe, and corners with 12 Ba. Through its 5 O, Fe shares faces with 4 Ba, edges with 4 Ba, and corners with 5 Fe (Fe–O–Fe 164 to 180°).", "The formation energy is relative to bcc Ba, ferromagnetic bcc Fe, O₂ molecules and trigonal Te.", "Without a U, the gap in r²SCAN of a compound with moments on an open d shell can be several times too narrow."]}, "run_times": {"relaxation_and_ground_state": ["r²SCAN single point, 4 runs (spin-polarised): from 18 s (11 atoms, 50 k-points) to 71 s (22 atoms, 64 k-points, light settings) on 4 vCPUs (AMD EPYC), summing to 2.4 min.", "r²SCAN single point (11 atoms, 432 k-points, spin-polarised): 26 s on 16 vCPUs (AMD EPYC).", "r²SCAN relaxation (11 atoms, 243 k-points, spin-polarised, 5 steps): 47 s on 16 vCPUs (AMD EPYC).", "r²SCAN single point, 11 runs (light settings): from 10 s (11 atoms, 128 k-points) to 33 s (11 atoms, 100 k-points, spin-polarised) on 4 vCPUs (AMD EPYC), summing to 3.7 min.", "r²SCAN single point, 5 runs (22 atoms, spin-polarised): from 12 s to 20 s (both of those: 64 k-points, light settings) on 16 vCPUs (AMD EPYC), summing to 81 s.", "r²SCAN relaxation (22 atoms, 75 k-points, spin-polarised, 5 steps): 16 s on 16 vCPUs (AMD EPYC).", "r²SCAN single point with band energies, 5 runs (22 atoms, spin-polarised): from 11 s (100 k-points, bands at 6 k-points) to 29 s (100 k-points, bands at 59 k-points) on 16 vCPUs (AMD EPYC), summing to 89 s.", "r²SCAN+SOC single point with band energies, 2 runs (22 atoms, 32 k-points): 2.6 min (bands at 8 k-points) and 12 min (with a search for the band edges over many further k-points) on 16 vCPUs (AMD EPYC).", "Together these used 5.5 vCPU-hours."]}}